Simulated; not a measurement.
{"formula": "Ba3YGa2O8", "space_group": "C2/m", "property": "band gap", "method": {"name": "HSE06, without phonons or spin–orbit coupling", "program": "dft", "known_error": "We have no test on such magnets, and in our tests on 44 magnetic insulators of 3d metals HSE06 missed the measured gap by 0.7 eV on average."}, "notes": ["The least direct gap is taken within one spin.", "HSE06's band edges were sought on its k-mesh, at points where the ground state's bands lie at or near their edges, and where its own levels pointed to a narrower gap. So a place that symmetry doesn't fix is usually taken from those bands, and is only rough.", "Coordinates of k are in the reciprocal axes of the conventional cell.", "The remaining notes are on the crystal's structure and ground state.", "r²SCAN can choose the wrong magnetic order, or give one to a crystal that really has none."], "caution": "The crystal's structure or ground state is in some doubt; see the notes after the results.", "values": {"band_gap_eV": 2.63, "gap_type": "indirect", "valence_top_at": "Γ", "conduction_bottom_at": "near k = (0.84, 0, −0.31)", "least_direct_gap_eV": 2.78, "least_direct_gap_at": "near k = (0.84, 0, −0.31)", "sizes_of_the_largest_moments_within_atomic_spheres_μB": {"O": 0.43}}, "structure": {"cell": {"a": 10.338, "b": 5.925, "c": 7.494, "beta": 93.89}, "sites": [["Ba", "2a", 0, 0, 0], ["Ba", "4i", 0.3319, 0, 0.3378], ["Y", "2c", 0, 0, 0.5], ["Ga", "4i", 0.3373, 0, 0.7759], ["O", "4i", 0.1605, 0, 0.7247], ["O", "4i", 0.3894, 0, 0.015], ["O", "8j", 0.0996, 0.2522, 0.3386]], "relaxed_in": "r²SCAN", "starting_structure": "a calculated one from the Alexandria database"}, "ground_state": {"method": "r²SCAN", "program": "dft", "energy_above_hull_meV_per_atom": 66, "band_gap_eV": 1.38, "magnetic_order": "ferromagnetic", "kind_of_order_is_decided_in_this_method": false}, "notes_on_the_results": {"notes": ["Both edges belong to the minority spin.", "The remaining notes are on the crystal's structure and ground state.", "The crystal's relaxation began in space group P-3m1 with 14 atoms in the primitive cell, and didn't keep that symmetry.", "The magnetic order is undecided, since the lowest states are too close to rank with confidence.", "The gap depends on the order: in r²SCAN and on the same k-points, another state, with opposed spins and no net moment, has a gap that is 0.12 eV wider."]}, "run_times": {"this_property": ["HSE06 single point with band energies (14 atoms, 36 k-points, bands at 5 k-points, spin-polarised): 35 s on 16 vCPUs (AMD EPYC)."]}}